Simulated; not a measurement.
{"formula": "Ba4TiN4", "space_group": "P-1", "property": "point defect", "of": {"defect": "C on N's site", "site": ["N", "2i", 0.0755, 0.6388, 0.1373]}, "method": {"name": "HSE06 supercell at one k-point, with the atoms held where r²SCAN left them after a search in PBEsol, and corrected for its size", "program": "VASP 6.6.1, with our DFT code for the band gap and the permittivities, and pydefect 0.10.1 for the correction"}, "notes": ["VASP then ran HSE06 on six of the defect's structures and on the perfect cell, with the atoms held. Those are the states that were stable in r²SCAN or might become so, and the hybrid hasn't tested any other charge. The valence-band top is the perfect cell's highest level, moved by r²SCAN's step from its k-point to the true top, and the gap of 1.7 eV is HSE06's by our DFT code.", "Only the nearest neighbours are listed, so longer bonds may be left out.", "The remaining notes are on the crystal's structure and ground state.", "The gap in r²SCAN is typically 20 to 30% too narrow, by our tests."], "caution": "Some of these results are doubtful; see the notes after them.", "structure": {"cell": {"a": 6.716, "b": 6.79, "c": 9.646, "alpha": 72.2, "beta": 79.42, "gamma": 66}, "sites": [["Ba", "2i", 0.2114, 0.005, 0.0617], ["Ba", "2i", 0.2471, 0.7304, 0.4604], ["Ba", "2i", 0.2697, 0.0766, 0.6542], ["Ba", "2i", 0.2914, 0.5245, 0.8797], ["Ti", "2i", 0.2312, 0.3381, 0.2562], ["N", "2i", 0.035, 0.1746, 0.3177], ["N", "2i", 0.0755, 0.6388, 0.1373], ["N", "2i", 0.4004, 0.3141, 0.4113], ["N", "2i", 0.4591, 0.1807, 0.1267]], "relaxed_in": "r²SCAN", "starting_structure": "a calculated one from the Materials Project"}, "values": {"host_band_gap_eV": 1.67, "stable_charges": [3, 2, 0, -1], "further_charges_may_be_stable": true, "transition_levels": [{"charges": "+3/+2", "above_valence_band_eV": 0.4, "below_conduction_band_eV": 1.27}, {"charges": "+2/0", "above_valence_band_eV": 0.83, "below_conduction_band_eV": 0.84}, {"charges": "0/-1", "above_valence_band_eV": 0.96, "below_conduction_band_eV": 0.71}]}, "ground_state": {"method": "r²SCAN", "program": "our DFT code", "energy_above_hull_meV_per_atom": 44, "magnetic_order": "none"}, "notes_on_the_results": {"notes": ["Charges from +3 to −1 were calculated, in a supercell of 54 atoms whose images lie 10.7 Å apart. There, at one mean-value k-point, away from Γ, VASP relaxed 20 defect structures with PBEsol, and then, with r²SCAN, the best at each charge that the defect held. A relaxation stops, often at its first step in the second functional, once it is predicted to gain under 4 meV more in the first or 8 meV in the second, and that gain is counted. One that runs out of steps may have up to 50 meV left. The size correction (after Kumagai and Oba) uses a static permittivity of 21 to 31 by axis. Of three sites it is on the one that is lowest at a charge of −1, by 0.14 and 0.30 eV in PBEsol. Its other charges were started only there, and on another site its levels may differ. Of the four sites that N has, only three were calculated.", "As the Fermi level rises through the gap, the defect's charge goes from +3 to +2, then 0, then −1. (+3/+2) lies 0.40 eV above the valence-band top and 1.27 eV below the conduction-band bottom. (+2/0) lies 0.83 eV above the valence-band top and 0.84 eV below the conduction-band bottom. It takes more than one electron at once, but there the charge +1 lies 0.05 eV higher, so near that a negative U isn't shown. (0/−1) lies 0.96 eV above the valence-band top and 0.71 eV below the conduction-band bottom.", "Counting from the valence-band top, the study from r²SCAN's energies, in the same gap, has (+3/+2) at 0.44 eV; (+2/0) at 0.73 eV; (0/−1) at 0.98 eV.", "At a charge of −1, it has 1 Ti at 2.06 Å and 3 Ba at 2.87 to 2.91 Å, where N had 1 Ti at 1.96 Å and 3 Ba at 2.80 to 2.84 Å. At a charge of 0, with one unpaired electron and 57% of the atoms' spin on one C, it has 1 Ti at 2.12 Å and 3 Ba at 2.83 to 3.02 Å, where N had 1 Ti at 1.96 Å and 3 Ba at 2.80 to 2.84 Å. At a charge of +2, with one unpaired electron and 65% of the atoms' spin on one Ti, it has 1 N at 1.29 Å and 3 Ba at 2.76 to 3.00 Å, where N had 1 Ti at 1.96 Å and 3 Ba at 2.80 to 2.84 Å (of which 1 Ti is now 2.24 Å away), and lies 0.9 Å off the site, and one N atom has moved 1.3 Å towards the defect's site. At a charge of +3, it has 1 N at 1.31 Å and 3 Ba at 2.78 to 3.00 Å, where N had 1 Ti at 1.96 Å and 3 Ba at 2.80 to 2.84 Å (of which 1 Ti is now 2.19 Å away), and lies 0.8 Å off the site, and one N atom has moved 1.3 Å towards the defect's site.", "At a charge of +3, HSE06 leaves a force of 1.3 eV/Å, net of any in the perfect cell, on an atom, so that state might gain up to some tenths of an eV by relaxing."], "on_the_method": {"known_error": "Only two deep acceptors' levels were checked, which were 0.06 and 0.13 eV deeper than measured."}}, "run_times": {"this_property": ["Our DFT code, r²SCAN single point (18 atoms, 24 k-points): 18 s on 4 vCPUs (Intel Xeon).", "Our DFT code, HSE06 single point with band energies (18 atoms, 48 k-points, bands at 1 k-point): 2.6 min on 32 vCPUs (Intel Xeon).", "Our DFT code, r²SCAN single point with band energies (18 atoms, 60 k-points, bands at 4 k-points): 10 s on 16 vCPUs (Intel Xeon).", "Our DFT code, r²SCAN DFPT Γ-point phonons, permittivity and Born charges with their ground state (18 atoms, 75 k-points, further k-points of its own for the field's response): 91 s on 16 vCPUs (AMD EPYC).", "pydefect, finite-size charge corrections, 32 runs: 2 to 5 s each on 4 vCPUs, summing to 2.0 min.", "Its runs, timed or not, include those on the perfect crystal, and the semilocal search for the defect's structures."]}}